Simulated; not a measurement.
{"property": "how strain changes a hop's barrier", "host": "rhombohedral LaAlO3", "formula": "LaAlO3", "defect": "an interstitial Mn", "symbol": "Mn_i", "method": "Plane-wave PAW DFT, in a supercell of 160 sites with one k-point away from Γ, Gaussian smearing of 0.01 eV and no symmetry, at 0 K and without vibrations, dispersion or spin–orbit coupling. The starts are the lowest form and the highest saddle of the lowest path for long-range travel that a search with elastic bands had found in r²SCAN, without strain and with an older build. r²SCAN relaxed the atoms to 0.005 eV/Å without strain, and to 0.01 at each strain of the series. The saddle, to twice those forces, came from a minimum-mode search that tested its curvature and order once but not its ends, and was mostly followed by relaxations across that mode and our own Newton steps along it. HSE06 and PBEsol each moved the atoms again, without strain. Each method has its own lattice and elastic constants, and its cutoff's middle is 570 eV in r²SCAN, 510 eV in HSE06 and 510 eV in PBEsol. Each relaxed cell was searched for lower electronic states, with an open shell's net spin held. A strained one starts from the unstrained structure and magnetic order, so another form may come lower under strain. Dipoles come from the stress less the perfect supercell's, averaged over the defect's own symmetry.", "known_error": "This kind missed its check against measurements. The main methods missed five measured migration volumes, all small, by 93% of their mean size on average. Only one was in a host with a gap, germanium, where r²SCAN has the right sign but over twice the size. No saddle's anisotropy was checked. A migration volume can depend on the supercell's size, mostly in oxides and Ge. In r²SCAN a larger supercell changed 13 of 77 migration volumes by over 10% and 0.5 Å³, with a median of 19% among those. Ten of them were among the 32 in oxides, and two among the five in Ge.", "definitions": "Strain and stress are positive in tension. The conventional cell's a lies along x and its b in the plane of x and y, and tensors are listed as xx, yy, zz, yz, xz and xy. The elastic dipole is minus the formation energy's slope in the strain, with the atoms' chemical potentials fixed. The relaxation volume is that energy's slope in the pressure, where 1 Å³ is 6.24 meV/GPa. It's the crystal's change of volume at a fixed number of sites. An atom's listed neighbours are only its nearest, and may leave out bonds that are over about a tenth longer. The barrier is the saddle's energy over the lowest form's, which needn't lie beside it, and leaves out the defect's formation. The migration dipole is the saddle's less the mean over the lowest form's orientations, and a positive migration volume means that pressure raises the barrier. Under biaxial strain the crystal is a film on the named plane with a free face, and under uniaxial stress a bar along the named direction with free sides, both by linear elasticity. Slopes are for the printed orientation under each equivalent plane or direction. The series takes at each sign the one that lowers the energy most, as if the defect could turn, and does so for the form and the saddle separately, so it gives the easiest copy of this hop, which needn't be enough for long-range travel. The barrier's slopes hold only while a strain splits the lowest form's orientations by less than kT.", "notes": ["This host's stress is far from linear in a strain of 1%, so its elastic constants, and the volumes and slopes that rest on them, are rough.", "Another saddle on the path lay within 0.15 eV of this one, and could become the highest under strain.", "Another path's top lay within 0.15 eV of this saddle, and could come lower under strain.", "This charge needn't be the stable one at a given Fermi level.", "Without strain, one such path runs only along one line, or any equivalent one, and the search found none as low that spreads further.", "All the methods share a supercell and k-point that needn't have the host's symmetry. Where an unpaired electron has nearly equal orbitals to choose from, that can pick one or turn the dipole.", "The series has no value for the lowest form at a biaxial strain of -2%, a biaxial strain of -1% and a uniaxial strain of -1%, since the whole supercell distorted, so the strained host may not be stable around it.", "At a biaxial strain of -2% in r²SCAN, the saddle may have changed its form, as an atom moved 0.20 Å and its energy is 148 meV higher than the stresses account for."], "host_crystal": {"space_group": "R-3c", "a_b_c_Å": {"r²SCAN": [5.369, 5.369, 13.111], "HSE06": [5.359, 5.359, 13.07], "PBEsol": [5.354, 5.354, 13.05]}, "volume_per_atom_Å3": {"r²SCAN": 10.91, "HSE06": 10.83, "PBEsol": 10.8}, "bulk_modulus_GPa": {"r²SCAN": 200, "HSE06": 200, "PBEsol": 195}, "elastic_constants_in_r²SCAN_GPa": {"C11": 335, "C12": 164, "C13": 95, "C14": 47, "C24": -47, "C33": 427, "C44": 114, "C56": 47, "C66": 86}, "band_gap_eV": {"r²SCAN": 4.39, "HSE06": 5.46, "PBEsol": 3.94}, "gap_under_pressure_meV_per_GPa": {"r²SCAN": -5.9, "HSE06": -9.1, "PBEsol": -7.3}}, "lowest_form": {"charge": 0, "net_spin_μB": 1, "structure_in_r²SCAN": {"point_group_within_0.04_Å": "-1", "in_words": "One Mn lies between the sites, with 4 O at 1.97 to 1.98 Å, 2 La at 2.27 Å and 4 Al at 2.72 to 2.73 Å. The host's other largest moves are La by 0.38 Å and La by 0.38 Å. The largest moments, in μB, are 1.02 on Mn.", "nearest_atoms_Å": ["Mn 0.00 0.00 0.00", "O 0.08 1.57 1.20", "O -0.08 -1.57 -1.20", "O 1.47 0.76 -1.07", "O -1.47 -0.76 1.07", "La -1.61 0.94 -1.31", "La 1.61 -0.94 1.31", "Al 1.36 2.36 0.00", "Al -1.36 0.79 2.22", "Al 1.36 -0.79 -2.22", "Al -1.36 -2.36 0.00"]}, "Bader_charges_and_volumes_in_r²SCAN": "Mn +0.71 e and 8.4 Å³; the perfect host's Al +2.60 e and 3.0 Å³; the perfect host's La +2.14 e and 16.6 Å³; the perfect host's O -1.58 e and 11.6 Å³", "elastic_dipole_eV": {"r²SCAN": [14.3, 14.4, 20.7, -1.3, 3.3, 1.0], "HSE06": [13.0, 14.5, 22.0, -1.4, 3.6, 2.2], "PBEsol": [11.5, 13.9, 21.3, -0.9, 3.0, 2.8]}, "relaxation_volume_Å3": {"r²SCAN": 13.1, "HSE06": 13.1, "PBEsol": 12.6}}, "saddle": {"charge": 0, "net_spin_μB": 1, "structure_in_r²SCAN": {"point_group_within_0.04_Å": "2", "in_words": "One Mn lies between the sites, with 1 O at 1.90 Å, 1 La at 2.02 Å, 2 O at 2.13 Å, 1 O at 2.28 Å and 2 Al at 2.46 to 2.47 Å. One La has 1 Mn at 2.02 Å, 1 O at 2.23 Å, 4 O at 2.53 to 2.56 Å, 2 O at 2.77 Å and 2 Al at 2.92 Å, and lies 0.66 Å from a site of La, which in the perfect crystal has 12 neighbours at a mean 2.68 Å. The host's other largest moves are O by 0.41 Å and O by 0.37 Å. The largest moments, in μB, are 0.73 on Mn and 0.13 on La.", "nearest_atoms_Å": ["La 0.51 0.88 0.00", "Mn -0.51 -0.88 0.00", "O -1.46 -2.52 0.00", "O -2.36 0.16 0.07", "O 1.32 -1.97 -0.07", "O 1.62 2.81 0.00", "O 0.00 -1.30 2.18", "Al 0.18 -2.94 1.15", "Al -2.64 -1.31 -1.16", "O 1.65 1.03 2.25", "O 0.07 1.95 -2.26", "O -1.22 2.77 -0.04", "O 3.01 0.33 0.04", "O -1.08 1.30 2.24", "O 1.66 -0.28 -2.24", "Al 0.17 3.54 -1.15", "Al 2.98 1.92 1.15"]}, "Bader_charges_and_volumes_in_r²SCAN": "Mn +0.67 e and 9.0 Å³; La +1.50 e and 16.3 Å³", "elastic_dipole_eV": {"r²SCAN": [17.9, 31.6, 16.6, -1.3, 2.3, 11.8], "HSE06": [17.4, 30.6, 16.4, -1.3, 2.3, 11.4], "PBEsol": [14.0, 30.0, 15.9, -0.7, 1.2, 13.8]}, "relaxation_volume_Å3": {"r²SCAN": 17.7, "HSE06": 17.3, "PBEsol": 16.5}}, "hop": {"largest_moves_between_its_ends": "Mn by (-0.2, 0.1, -0.8) Å", "barrier_eV": {"r²SCAN": 2.23, "HSE06": 2.16, "PBEsol": 2.12}, "migration_dipole_eV": {"r²SCAN": [3.6, 17.3, -4.2, -1.3, 2.3, 11.8], "HSE06": [3.6, 16.8, -5.5, -1.3, 2.3, 11.4], "PBEsol": [1.4, 17.4, -5.4, -0.7, 1.2, 13.8]}, "migration_volume_Å3": {"r²SCAN": 4.6, "HSE06": 4.2, "PBEsol": 3.8}, "slopes_of_the_barrier": {"meV_per_%_of_biaxial_strain": {"(0 0 1)": {"r²SCAN": -227, "HSE06": -229, "PBEsol": -213}}, "meV_per_%_of_strain_under_uniaxial_stress": {"[1 0 0], [0 1 0]": {"r²SCAN": 46, "HSE06": 44, "PBEsol": 105}, "[1 1 0]": {"r²SCAN": -246, "HSE06": -240, "PBEsol": -293}}}, "classical_rates_with_an_assumed_prefactor_of_1e13_per_s": {"at_400_°C": {"log10_of_hops_per_s": {"r²SCAN": -3.7, "HSE06": -3.2, "PBEsol": -2.9}, "factor_at_1_GPa_of_pressure": {"r²SCAN": 0.61, "HSE06": 0.64, "PBEsol": 0.66}, "range_of_the_methods_in_decades": 0.8}}}, "agreement_of_the_methods": "Each of the defect's volumes and slopes has 3 methods. Of the 6 that aren't close to zero, they agree on every sign, and their range is a median 12% of the largest size.", "series_in_r²SCAN": {"hydrostatic_pressure": {"volume_change_%": [-1.5, 0.0, 1.5], "pressure_GPa": [3.11, 0.0, -2.89], "lowest_form": {"change_in_formation_energy_meV": [251, 0, -240], "mean_distance_from_Mn_to_its_4_nearest_O_Å": [1.967, 1.974, 1.981]}, "saddle": {"change_in_formation_energy_meV": [341, 0, -325], "mean_distance_from_Mn_to_its_3_nearest_O_Å": [2.044, 2.052, 2.059]}, "barrier_eV": [2.322, 2.233, 2.148]}, "biaxial_strain_on_(0 0 1)": {"strain_%": [-2.0, -1.0, 0.0, 1.0, 2.0], "stress_GPa": [-9.87, -4.75, 0.0, 4.41, 8.51], "volume_change_per_unit_strain": 1.56, "lowest_form": {"change_in_formation_energy_meV": [null, null, 0, -194, -390], "mean_distance_from_Mn_to_its_4_nearest_O_Å": [null, null, 1.974, 1.981, 1.989]}, "saddle": {"change_in_formation_energy_meV": [1075, 426, 0, -413, -806], "mean_distance_from_Mn_to_its_3_nearest_O_Å": [2.134, 2.041, 2.052, 2.068, 2.088]}, "barrier_eV": [null, null, 2.233, 2.014, 1.817]}, "uniaxial_stress_along_[1 0 0]_unless_another_is_named": {"strain_%": [-1.0, 0.0, 1.0], "stress_GPa": [-2.92, 0.0, 3.09], "volume_change_per_unit_strain": 0.35, "lowest_form": {"change_in_formation_energy_meV": [null, 0, -36], "mean_distance_from_Mn_to_its_4_nearest_O_Å": [null, 1.974, 1.974]}, "saddle": {"direction": ["[1 0 0]", null, "[1 1 0]"], "change_in_formation_energy_meV": [36, 0, -254], "mean_distance_from_Mn_to_its_3_nearest_O_Å": [2.053, 2.052, 2.076]}, "barrier_eV": [null, 2.233, 2.015]}}, "run_times": ["r²SCAN relaxation and search for lower states of the perfect supercell, in the DFT code (160 atoms): 339 s on 8 vCPUs (AMD EPYC).", "r²SCAN relaxation and search for lower states, in the DFT code (161 atoms): 1,135 s on 8 vCPUs (Intel Xeon Platinum 8488C).", "r²SCAN relaxations and searches for lower states under strain of the perfect supercell, in the DFT code, 4 runs (160 atoms): 477 to 950 s each on 8 vCPUs (AMD EPYC).", "r²SCAN relaxations and searches for lower states under strain, in the DFT code (161 atoms): 4,518 s on 8 vCPUs (AMD EPYC 9755).", "r²SCAN saddle search and search for lower states, in the DFT code (161 atoms): 6,469 s on 8 vCPUs (Intel Xeon 6975P-C).", "r²SCAN saddle searches and searches for lower states under strain, in the DFT code (161 atoms): 12,493 s on 8 vCPUs (Intel Xeon 6975P-C).", "HSE06 relaxation and search for lower states of the perfect supercell, in the DFT code (160 atoms): 37 s on one H200.", "HSE06 relaxation and search for lower states, in the DFT code (161 atoms): 52 s on one H100.", "HSE06 saddle search and search for lower states, in the DFT code (161 atoms): 58 s on one H100.", "PBEsol relaxation and search for lower states of the perfect supercell, in the DFT code (160 atoms): 165 s on 8 vCPUs (AMD EPYC).", "PBEsol relaxation and search for lower states, in the DFT code (161 atoms): 430 s on 8 vCPUs (Intel Xeon 6975P-C).", "PBEsol saddle search and search for lower states, in the DFT code (161 atoms): 435 s on 8 vCPUs (AMD EPYC 9755)."]}